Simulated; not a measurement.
{"formula": "KNaNdTaO5", "space_group": "P4/nmm", "property": "infrared spectrum", "method": {"name": "r²SCAN, from the harmonic vibrations at Γ and the Born charges", "program": "our DFT code", "known_error": "In our tests of r²SCAN on 200 measured infrared and Raman lines of 41 crystals, half of the frequencies were within 1.6% and nine in ten within 7%, soft ones worst, but no intensity was compared with a measurement; none of those tests used our PAW files with 4f in the core."}, "notes": ["By symmetry, the optical modes are 5A1g + 3B1g + 2B2g + 8Eg, seen in Raman spectra alone; 6A2u + 7Eu, seen in infrared spectra alone; and A1u + A2g + 2B1u + B2u, seen in neither.", "Only a few kinds of bond are examined in naming a mode's motion, so it may also stretch others.", "The lines are at their harmonic, transverse frequencies. Stability away from Γ wasn't calculated. Intensities are areas, averaged over directions and for a mole of the formula as it's written. A relative one has the largest as 100, and is null where symmetry forbids the line. Brackets give the direction of the field that is absorbed. Only the main shares of the kinetic energy are given.", "The values leave out spin–orbit coupling.", "The remaining notes are on the crystal's structure and ground state.", "Nd is calculated as trivalent, with its 4f electrons held in the core, so their moment and levels are left out. Its PAW file is pslibrary's, regenerated with an added f projector that was set by agreement with VASP.", "The gap in r²SCAN is usually too narrow, but the 4f levels that are left out, above all Pr's and Tb's, can really lie inside a wide gap, and make the real one narrower still.", "The ground state's values with spin–orbit coupling are our DFT code's without it, plus the changes that VASP finds in r²SCAN, since our DFT code can't add it with our PAW files that hold 4f electrons in the core."], "structure": {"origin_choice": 2, "cell": {"a": 5.742, "c": 8.246}, "sites": [["K", "2a", 0.75, 0.25, 0], ["Na", "2c", 0.25, 0.25, 0.2409], ["Nd", "2b", 0.75, 0.25, 0.5], ["Ta", "2c", 0.25, 0.25, 0.7431], ["O", "2c", 0.25, 0.25, 0.9664], ["O", "8j", 0.0201, 0.0201, 0.6726]], "relaxed_in": "r²SCAN", "starting_structure": "a calculated one from the Materials Project"}, "values": {"infrared_active_lines": 13, "strongest_line_cm-1": 342, "its_intensity_km_per_mol": 2073, "total_intensity_km_per_mol": 5431, "highest_polar_longitudinal_frequency_cm-1": 850, "lines": [{"frequency_cm-1": 68, "symmetry": "B1g", "relative_intensity": null, "raman_active": true, "kinetic_energy": "K 90%"}, {"frequency_cm-1": 78, "symmetry": "A2u (∥ c)", "relative_intensity": 6, "raman_active": false, "kinetic_energy": "K 88%"}, {"frequency_cm-1": 83, "symmetry": "Eg", "relative_intensity": null, "raman_active": true, "kinetic_energy": "Ta 62%, Nd 15%", "motion": "shifts TaO₅ groups"}, {"frequency_cm-1": 103, "symmetry": "Eu (⊥ c)", "relative_intensity": 0, "raman_active": false, "kinetic_energy": "K 79%, Nd 18%"}, {"frequency_cm-1": 119, "symmetry": "B1g", "relative_intensity": null, "raman_active": true, "kinetic_energy": "Nd 90%"}, {"frequency_cm-1": 122, "symmetry": "Eg", "relative_intensity": null, "raman_active": true, "kinetic_energy": "K 81%"}, {"frequency_cm-1": 145, "symmetry": "Eu (⊥ c)", "relative_intensity": 19, "raman_active": false, "kinetic_energy": "Nd 43%, Ta 27%, O 17%"}, {"frequency_cm-1": 147, "symmetry": "A1g", "relative_intensity": null, "raman_active": true, "kinetic_energy": "Ta 84%", "motion": "shifts TaO₅ groups"}, {"frequency_cm-1": 148, "symmetry": "Eg", "relative_intensity": null, "raman_active": true, "kinetic_energy": "Nd 70%"}, {"frequency_cm-1": 152, "symmetry": "A2g", "relative_intensity": null, "raman_active": false, "kinetic_energy": "O 100%", "motion": "turns TaO₅ groups"}, {"frequency_cm-1": 163, "symmetry": "B1u", "relative_intensity": null, "raman_active": false, "kinetic_energy": "O 100%", "motion": "bends TaO₅ groups"}, {"frequency_cm-1": 177, "symmetry": "Eu (⊥ c)", "relative_intensity": 2, "raman_active": false, "kinetic_energy": "O 83%", "motion": "turns TaO₅ groups"}, {"frequency_cm-1": 187, "symmetry": "A2u (∥ c)", "relative_intensity": 2, "raman_active": false, "kinetic_energy": "Nd 61%, Ta 33%"}, {"frequency_cm-1": 194, "symmetry": "Eg", "relative_intensity": null, "raman_active": true, "kinetic_energy": "O 77%", "motion": "turns TaO₅ groups"}, {"frequency_cm-1": 235, "symmetry": "A1g", "relative_intensity": null, "raman_active": true, "kinetic_energy": "Na 92%"}, {"frequency_cm-1": 242, "symmetry": "A2u (∥ c)", "relative_intensity": 3, "raman_active": false, "kinetic_energy": "Na 94%"}, {"frequency_cm-1": 242, "symmetry": "Eu (⊥ c)", "relative_intensity": 5, "raman_active": false, "kinetic_energy": "Na 85%"}, {"frequency_cm-1": 247, "symmetry": "A1u", "relative_intensity": null, "raman_active": false, "kinetic_energy": "O 100%", "motion": "turns TaO₅ groups"}, {"frequency_cm-1": 263, "symmetry": "Eg", "relative_intensity": null, "raman_active": true, "kinetic_energy": "Na 65%, O 24%"}, {"frequency_cm-1": 270, "symmetry": "B2g", "relative_intensity": null, "raman_active": true, "kinetic_energy": "O 100%", "motion": "bends TaO₅ groups"}, {"frequency_cm-1": 291, "symmetry": "Eu (⊥ c)", "relative_intensity": 6, "raman_active": false, "kinetic_energy": "O 97%", "motion": "bends TaO₅ groups"}, {"frequency_cm-1": 342, "symmetry": "Eu (⊥ c)", "relative_intensity": 100, "raman_active": false, "kinetic_energy": "O 81%, Ta 18%", "motion": "bends TaO₅ groups"}, {"frequency_cm-1": 351, "symmetry": "Eg", "relative_intensity": null, "raman_active": true, "kinetic_energy": "O 96%", "motion": "bends TaO₅ groups"}, {"frequency_cm-1": 382, "symmetry": "Eg", "relative_intensity": null, "raman_active": true, "kinetic_energy": "O 85%", "motion": "bends TaO₅ groups"}, {"frequency_cm-1": 384, "symmetry": "A2u (∥ c)", "relative_intensity": 22, "raman_active": false, "kinetic_energy": "O 80%", "motion": "bends TaO₅ groups"}, {"frequency_cm-1": 433, "symmetry": "A1g", "relative_intensity": null, "raman_active": true, "kinetic_energy": "O 95%", "motion": "bends TaO₅ groups"}, {"frequency_cm-1": 485, "symmetry": "B1g", "relative_intensity": null, "raman_active": true, "kinetic_energy": "O 100%", "motion": "bends TaO₅ groups"}, {"frequency_cm-1": 528, "symmetry": "B1u", "relative_intensity": null, "raman_active": false, "kinetic_energy": "O 100%", "motion": "stretches Ta–O antisymmetrically"}, {"frequency_cm-1": 554, "symmetry": "B2u", "relative_intensity": null, "raman_active": false, "kinetic_energy": "O 100%", "motion": "bends TaO₅ groups"}, {"frequency_cm-1": 563, "symmetry": "B2g", "relative_intensity": null, "raman_active": true, "kinetic_energy": "O 100%", "motion": "stretches Ta–O antisymmetrically"}, {"frequency_cm-1": 585, "symmetry": "Eu (⊥ c)", "relative_intensity": 59, "raman_active": false, "kinetic_energy": "O 94%", "motion": "stretches Ta–O antisymmetrically"}, {"frequency_cm-1": 593, "symmetry": "Eg", "relative_intensity": null, "raman_active": true, "kinetic_energy": "O 93%", "motion": "stretches Ta–O antisymmetrically"}, {"frequency_cm-1": 722, "symmetry": "A2u (∥ c)", "relative_intensity": 26, "raman_active": false, "kinetic_energy": "O 94%", "motion": "stretches Ta–O"}, {"frequency_cm-1": 739, "symmetry": "A1g", "relative_intensity": null, "raman_active": true, "kinetic_energy": "O 93%", "motion": "stretches Ta–O"}, {"frequency_cm-1": 819, "symmetry": "A1g", "relative_intensity": null, "raman_active": true, "kinetic_energy": "O 96%", "motion": "stretches Ta–O"}, {"frequency_cm-1": 823, "symmetry": "A2u (∥ c)", "relative_intensity": 10, "raman_active": false, "kinetic_energy": "O 97%", "motion": "stretches Ta–O"}]}, "ground_state": {"method": "r²SCAN", "program": "our DFT code", "energy_above_hull_meV_per_atom": 0, "magnetic_order_without_4f_moments": "none"}, "notes_on_the_results": {"notes": ["The Born charges, as means over directions and each element's atoms, are 1.22 for K, 1.19 for Na, 3.81 for Nd, 4.18 for Ta and −2.08 for O. A line's dipole needn't follow from the mean Born charges, since their principal values run from −3.13 to −1.09 for O."]}, "run_times": {"this_property": ["Our DFT code, r²SCAN DFPT Γ-point phonons, permittivity and Born charges with their ground state (18 atoms, 36 k-points): 2.6 min on 16 vCPUs (AMD EPYC)."]}}